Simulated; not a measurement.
{"formula": "NiIrPt2", "space_group": "R3m", "property": "orbital make-up of the electronic states", "method": {"name": "r²SCAN, with Löwdin's projections of the states", "program": "our DFT code", "known_error": "In our tests on 61 crystals, our DFT code and VASP agreed within 0.05 eV on a centre and 1 point on a share nine times in ten, but another choice of orbitals often changes a share by 10 to 60% of itself, and typically moves a centre by 0.1 eV, or by 0.3 for an early metal's d and 0.7 for a metal's p."}, "notes": ["Our DFT code projects the states on free atoms' orbitals, made orthogonal by Löwdin's method, and our own script averages over energy, so counts and shares are approximate.", "A shell's centre is the mean energy of the middle 80% of its filled states, over all its element's atoms, and its marks are the means around their 10% and 90% points. Its count includes its share of the bonds, so a formally empty shell has one too.", "Energies are from the Fermi level, and states are counted down to −12 eV. A shell may have gaps between its marks, so its centre is a mean and needn't be a level. Weight in a distant band can pull a mark far out, and the centre too.", "Densities of states are of both spins, and are converged to about 5%, except beside narrow peaks and in dips. Those at the Fermi level are averaged over about 0.1 eV, so beside a steep edge they take in its tail.", "The rest of the states lies in shells that aren't named, such as most elements' outer s, or in no orbital, as between the atoms. Most metals' empty p shells aren't projected on, so their neighbours' counts and shares take in part of that weight.", "These states are calculated without spin–orbit coupling, which would split Ir 5d and Pt 5d.", "The remaining notes are on the crystal's structure and ground state.", "r²SCAN can give a metal moments that are too large, or that the real one lacks, and can choose the wrong order."], "structure": {"cell": {"a": 2.721, "c": 26.308}, "sites": [["Ni", "3a", 0, 0, 0], ["Ir", "3a", 0, 0, 0.2576], ["Pt", "3a", 0, 0, 0.5035], ["Pt", "3a", 0, 0, 0.7457]], "relaxed_in": "r²SCAN", "starting_structure": "a calculated one from the Alexandria database"}, "values": {"filled_shells": {"Ni 3d": {"electrons_per_atom": 8.7, "centre_eV": -2.14, "lower_mark_eV": -4.3, "upper_mark_eV": -0.6}, "Ir 5d": {"electrons_per_atom": 7.9, "centre_eV": -3.51, "lower_mark_eV": -6.3, "upper_mark_eV": -0.6}, "Pt 5d": {"electrons_per_atom": 8.9, "centre_eV": -3.66, "lower_mark_eV": -6.4, "upper_mark_eV": -0.9}}, "states_at_the_fermi_level_per_eV_per_atom": 0.99, "mean_states_per_eV_per_atom_in_ranges_from_the_fermi_level": {"−1.5 to 0 eV": 1.36, "−0.3 to 0 eV": 1.21, "0 to 0.3 eV": 1.0, "0 to 1.5 eV": 0.69}, "shares_at_the_fermi_level_percent": {"Pt 5d": 44, "Ir 5d": 33, "Ni 3d": 17, "the rest": 7}, "states_at_the_fermi_level_per_eV_per_atom_of_its_element": {"Ni 3d": 0.67, "Ir 5d": 1.29, "Pt 5d": 0.86}}, "ground_state": {"method": "r²SCAN", "program": "our DFT code", "energy_above_hull_meV_per_atom": 83, "magnetic_order": "antiferromagnetic"}, "notes_on_the_results": {"notes": ["Within 1.5 eV of the Fermi level the density of states, per eV and atom and averaged over about 0.1 eV, is highest (1.62) at −1.35 eV. Within 1.5 eV of the Fermi level it is lowest (0.32) at the upper end of that range."]}, "run_times": {"this_property": ["Our DFT code, r²SCAN single point with density of states (8 atoms, 15×15×15 k-mesh, 28×28×28 k-mesh for the density of states, spin-polarised): 7.4 min on 16 vCPUs (AMD EPYC)."]}}